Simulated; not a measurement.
{"formula": "AgMnCr4S8", "space_group": "F-43m", "property": "optical response and colour of a metal", "method": {"name": "r²SCAN", "program": "dft", "known_error": "In our tests on 21 metals, its reflectance near 633 nm missed the measured one by 4 percentage points in the median, but by 19 to 28 in copper, TiN and AuAl₂, and in an earlier test by 38 in VN."}, "notes": ["The spectrum is that of independent particles, without local fields or spin–orbit coupling. The free electrons' damping isn't calculated, but taken as 0.1 eV. The transitions between bands are smeared by 0.1 eV, and their lifetimes, which would smooth peaks and dips, are left out.", "A reflectance is a flat surface's at normal incidence, and the colour is that of its mirror reflection in daylight. They and ε are means over polarisations. The film is free-standing and has that mean ε, and the sunlight is AM1.5G. The sphere is far smaller than the wavelength, and a value for a range is a mean over photon energy.", "These are the figures of the magnetic order that is given, and can change much with that order. The plasma energy and colour can be far off if the moments are false.", "The lowest plasmon is taken as the first energy at which ε₁ rises through zero with an ε₂ under 2, or under 5 if that zero is sharp. The strongest peak of energy loss can lie far higher. Over 8 eV ε₁ often grazes zero, so the plasmon can be many eV wide, and another zero could have counted. Its energy hasn't been tested against measurement.", "The remaining notes are on the crystal's structure and ground state.", "Without a U, r²SCAN can turn an insulating sulfide or selenide with moments into a metal, as r²SCAN did GaV₄S₈ in our tests, though most such metals had no gap in HSE06 either.", "r²SCAN can give a metal moments that are too large, or that the real one lacks, and can choose the wrong order."], "caution": "The crystal's structure or ground state is in some doubt; see the notes after the results.", "values": {"unscreened_plasma_energy_of_free_electrons_eV": 1.54, "lowest_plasmon_eV": 20.87, "interband_onset_eV": null, "reflectance_percent": {"450 nm": 33, "550 nm": 32, "633 nm": 32, "650 nm": 31}, "permittivity_at_633_nm": {"ε1": 11, "ε2": 4.8}, "interband_ε2": {"0.5 eV": 16, "0.75 eV": 4.3, "1 eV": 1.8, "1.25 eV": 2.8, "1.5 eV": 2.1, "2 eV": 5.3, "3 eV": 7.0, "5 eV": 6.5}, "colour_CIELAB": {"L*": 63, "a*": 0, "b*": 0, "C*": 0}, "sunlight_absorbed_by_an_opaque_piece_percent": 71, "daylight_through_a_10_nm_film_percent": 48, "absorption_of_a_small_sphere_in_water_um2_per_um3": {"400 to 700 nm": 8.8, "700 to 1350 nm": 2.6}, "mean_interband_ε2_from_800_to_2500_nm": 4.0}, "structure": {"cell": {"a": 10.129}, "sites": [["Ag", "4a", 0, 0, 0], ["Mn", "4c", 0.25, 0.25, 0.25], ["Cr", "16e", 0.6267, 0.6267, 0.6267], ["S", "16e", 0.3855, 0.3855, 0.3855], ["S", "16e", 0.8611, 0.8611, 0.8611]], "relaxed_in": "r²SCAN", "starting_structure": "a calculated one, made by putting other elements into a structure from the Materials Project or the Crystallography Open Database and relaxing it with the learned potential PET-OMat"}, "ground_state": {"method": "r²SCAN", "program": "dft", "energy_above_hull_meV_per_atom": 0, "magnetic_order": "ferromagnetic"}, "notes_on_the_results": {"notes": ["The mean ε₁ first rises through zero at 0.32 eV, but with an ε₂ of 22 that is too damped to count as a plasmon. The lowest zero that is sharp, or has little loss, is the plasmon at 20.87 eV.", "Up to 8 eV, the mean ε₂ of the transitions between bands has local peaks of 3.0 at 1.3 eV and 9.6 at 3.5 eV. It is already over 1 at 0.3 eV, the lowest energy that is looked at, so no onset is given. A clear window, in which it stays under 1 just above the plasmon, is looked for only where the plasmon lies under 5 eV.", "Between 0.5 and 5 eV, a small sphere of it in water absorbs with its most prominent peak at 0.71 eV, where its cross-section for each volume is 10 μm² per μm³ and ε is −0.53 + 5.7i. By 5 eV that cross-section has risen further, to 54. The sphere's plasmon needs ε₁ near −3.5 and a small ε₂.", "The remaining notes are on the crystal's structure and ground state.", "The Mn ions lie on a symmetry axis and, by a rough count from the net moment, may have their d level partly filled, and no run started from a Jahn–Teller distortion that alternates from ion to ion. So r²SCAN could have missed a gap that needs such a distortion, or an order of the orbitals or charges.", "The ground state's Fermi level lies about 0.3 eV below a gap of about 1.1 eV, with 1 hole between them for every 14 atoms."]}, "run_times": {"this_property": ["r²SCAN single point with independent-particle optics (14 atoms, 7×7×7 k-mesh, 101 empty bands, spin-polarised): 39 min on 4 vCPUs (AMD EPYC)."]}}